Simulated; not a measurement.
{"formula": "Bi2Mo2O9", "space_group": "P2_1/c", "property": "permittivity and refractive index", "units": {}, "notes": ["The starting structure is a measured one from the Crystallography Open Database, with 104 atoms in the primitive cell.", "The ground states with a U are in PBE+U (U = 4.38 eV on Mo).", "A method without structure_from relaxed the crystal itself. Its time sums all of its runs on this crystal, with any search of magnetic orders. A method with structure_from starts from that ground state, whose runs its time leaves out, and so does one with relaxed_again_from, which then relaxes the crystal by its own method. Runs on elements and free atoms, which many crystals share, are mostly left out too. Machines differ, so like runs' times can differ severalfold. K-points are counted before symmetry."], "notes_on_several_methods": [{"methods": ["B3LYP", "HSE06", "HSE06+D3", "HSEsol", "PBE0", "r²SCAN0", "r²SCANh"], "note": "Those differ slightly, which adds to the error of any difference between the runs, and can by itself fail a check."}], "caution": "Some of these results are doubtful; see the notes after them.", "calculated": {"the local density approximation": [{"method": "LDA", "program": "dft", "structure_from": "LDA", "calculation": "the dielectric response", "qualified_as": {"refractive index": "of the electrons alone, at long wavelengths", "birefringence": "of the electrons alone, at long wavelengths; in size"}, "caution": "Some of these results are doubtful; see the notes after them.", "values": {"static permittivity": 26.4, "electronic permittivity": 5.74, "refractive index": 2.39, "birefringence": 0.0706}, "details": {"static permittivity": "a mean over directions, with 27.9 along a, 28.1 across it in the plane of a and b, and 23.2 normal to that of the calculated P2_1/c cell", "electronic permittivity": "a mean over directions, with 5.76 along a, 5.89 across it in the plane of a and b, and 5.55 normal to that of the calculated P2_1/c cell", "refractive index": "a mean over directions, with 2.4 along a, 2.43 across it in the plane of a and b, and 2.36 normal to that of the calculated P2_1/c cell"}, "vCPU_hours": 7.8, "longest_run": "LDA DFPT Γ-point phonons, permittivity and Born charges with their ground state (104 atoms, 12 k-points, further k-points of its own for the field's response): 29 min on 16 vCPUs (AMD EPYC)", "notes_on_the_results": {"notes": ["The k-mesh may be coarse for the vibrations. It wasn't refined further, since a small error in their forces would change the static permittivity by under 4%."]}}], "GGAs": [{"method": "BLYP", "program": "dft", "structure_from": "BLYP", "calculation": "the dielectric response", "qualified_as": {"refractive index": "of the electrons alone, at long wavelengths", "birefringence": "of the electrons alone, at long wavelengths; in size"}, "values": {"static permittivity": 41.2, "electronic permittivity": 4.93, "refractive index": 2.22, "birefringence": 0.0301}, "details": {"static permittivity": "a mean over directions, with 44.4 along a, 44.2 across it in the plane of a and b, and 35.2 normal to that of the calculated P2_1/c cell", "electronic permittivity": "a mean over directions, with 4.96 along a, 4.99 across it in the plane of a and b, and 4.86 normal to that of the calculated P2_1/c cell", "refractive index": "a mean over directions, with 2.23 along a, 2.23 across it in the plane of a and b, and 2.2 normal to that of the calculated P2_1/c cell"}, "vCPU_hours": 16, "longest_run": "BLYP DFPT Γ-point phonons, permittivity and Born charges with their ground state (104 atoms, 12 k-points, further k-points of its own for the field's response): 60 min on 16 vCPUs (Intel Xeon)"}, {"method": "PBE", "program": "dft", "structure_from": "PBE", "calculation": "the dielectric response", "qualified_as": {"refractive index": "of the electrons alone, at long wavelengths", "birefringence": "of the electrons alone, at long wavelengths; in size"}, "values": {"static permittivity": 41.2, "electronic permittivity": 5.18, "refractive index": 2.28, "birefringence": 0.042}, "details": {"static permittivity": "a mean over directions, with 46.4 along a, 44.4 across it in the plane of a and b, and 32.8 normal to that of the calculated P2_1/c cell", "electronic permittivity": "a mean over directions, with 5.22 along a, 5.25 across it in the plane of a and b, and 5.07 normal to that of the calculated P2_1/c cell", "refractive index": "a mean over directions, with 2.29 along a, 2.29 across it in the plane of a and b, and 2.25 normal to that of the calculated P2_1/c cell"}, "vCPU_hours": 212, "longest_run": "PBE DFPT Γ-point phonons, permittivity and Born charges with their ground state (104 atoms, 12 k-points, 192-point k-mesh for the field's response in a reduced basis): 6.6 h on 32 vCPUs (AMD EPYC)"}, {"method": "PBEsol", "program": "dft", "structure_from": "PBEsol", "calculation": "the dielectric response", "qualified_as": {"refractive index": "of the electrons alone, at long wavelengths", "birefringence": "of the electrons alone, at long wavelengths; in size"}, "caution": "Some of these results are doubtful; see the notes after them.", "values": {"electronic permittivity": 5.52, "refractive index": 2.35, "birefringence": 0.0567}, "details": {"electronic permittivity": "a mean over directions, with 5.56 along a, 5.63 across it in the plane of a and b, and 5.37 normal to that of the calculated P2_1/c cell", "refractive index": "a mean over directions, with 2.36 along a, 2.37 across it in the plane of a and b, and 2.32 normal to that of the calculated P2_1/c cell"}, "vCPU_hours": 10, "longest_run": "PBEsol DFPT Γ-point phonons, permittivity and Born charges with their ground state (104 atoms, 12 k-points, further k-points of its own for the field's response): 39 min on 16 vCPUs (AMD EPYC)", "notes_on_the_results": {"notes": ["The static permittivity is too unsure to count as a result. It rests on a soft polar vibration, at about 90 cm⁻¹, which may need a finer k-mesh than this calculation has."]}}, {"method": "revPBE", "program": "dft", "structure_from": "revPBE", "calculation": "the dielectric response", "qualified_as": {"refractive index": "of the electrons alone, at long wavelengths", "birefringence": "of the electrons alone, at long wavelengths; in size"}, "caution": "Some of these results are doubtful; see the notes after them.", "values": {"electronic permittivity": 4.85, "refractive index": 2.2, "birefringence": 0.0307}, "details": {"electronic permittivity": "a mean over directions, with 4.83 along a, 4.92 across it in the plane of a and b, and 4.79 normal to that of the calculated P2_1/c cell", "refractive index": "a mean over directions, with 2.2 along a, 2.22 across it in the plane of a and b, and 2.19 normal to that of the calculated P2_1/c cell"}, "vCPU_hours": 7.3, "longest_run": "revPBE DFPT Γ-point phonons, permittivity and Born charges with their ground state (104 atoms, 8 k-points, further k-points of its own for the field's response): 27 min on 16 vCPUs (AMD EPYC)", "notes_on_the_results": {"notes": ["The static permittivity is too unsure to count as a result. A polar vibration, at 49 cm⁻¹, is too near zero to tell whether the crystal would distort, since for such a vibration a real frequency under 60 cm⁻¹ can't be told from an imaginary one."]}}, {"method": "RPBE", "program": "dft", "structure_from": "RPBE", "calculation": "the dielectric response", "qualified_as": {"refractive index": "of the electrons alone, at long wavelengths", "birefringence": "of the electrons alone, at long wavelengths; in size"}, "values": {"static permittivity": 38.8, "electronic permittivity": 4.69, "refractive index": 2.17, "birefringence": 0.0283}, "details": {"static permittivity": "a mean over directions, with 34 along a, 50.2 across it in the plane of a and b, and 32.3 normal to that of the calculated P2_1/c cell", "electronic permittivity": "a mean over directions, with 4.66 along a, 4.76 across it in the plane of a and b, and 4.66 normal to that of the calculated P2_1/c cell", "refractive index": "a mean over directions, with 2.16 along a, 2.18 across it in the plane of a and b, and 2.16 normal to that of the calculated P2_1/c cell"}, "vCPU_hours": 6.8, "longest_run": "RPBE DFPT Γ-point phonons, permittivity and Born charges with their ground state (104 atoms, 8 k-points, further k-points of its own for the field's response): 25 min on 16 vCPUs (AMD EPYC)"}], "GGAs with dispersion forces": [{"method": "PBE+D3", "program": "dft", "structure_from": "PBE+D3", "calculation": "the dielectric response", "qualified_as": {"refractive index": "of the electrons alone, at long wavelengths", "birefringence": "of the electrons alone, at long wavelengths; in size"}, "caution": "Some of these results are doubtful; see the notes after them.", "values": {"static permittivity": 31.7, "electronic permittivity": 5.38, "refractive index": 2.32, "birefringence": 0.0535}, "details": {"static permittivity": "a mean over directions, with 35 along a, 33.3 across it in the plane of a and b, and 26.8 normal to that of the calculated P2_1/c cell", "electronic permittivity": "a mean over directions, with 5.42 along a, 5.49 across it in the plane of a and b, and 5.24 normal to that of the calculated P2_1/c cell", "refractive index": "a mean over directions, with 2.33 along a, 2.34 across it in the plane of a and b, and 2.29 normal to that of the calculated P2_1/c cell"}, "vCPU_hours": 298, "longest_run": "PBE+D3 DFPT Γ-point phonons, permittivity and Born charges with their ground state (104 atoms, 12 k-points, 192-point k-mesh for the field's response in a reduced basis): 9.3 h on 32 vCPUs (Intel Xeon)"}, {"method": "revPBE+D3", "program": "dft", "structure_from": "revPBE+D3", "calculation": "the dielectric response", "qualified_as": {"refractive index": "of the electrons alone, at long wavelengths", "birefringence": "of the electrons alone, at long wavelengths; in size"}, "caution": "Some of these results are doubtful; see the notes after them.", "values": {"electronic permittivity": 5.34, "refractive index": 2.31, "birefringence": 0.0524}, "details": {"electronic permittivity": "a mean over directions, with 5.38 along a, 5.44 across it in the plane of a and b, and 5.2 normal to that of the calculated P2_1/c cell", "refractive index": "a mean over directions, with 2.32 along a, 2.33 across it in the plane of a and b, and 2.28 normal to that of the calculated P2_1/c cell"}, "vCPU_hours": 16, "longest_run": "revPBE+D3 DFPT Γ-point phonons, permittivity and Born charges with their ground state (104 atoms, 12 k-points, further k-points of its own for the field's response): 61 min on 16 vCPUs (AMD EPYC)", "notes_on_the_results": {"notes": ["The static permittivity is too unsure to count as a result. It rests on a soft polar vibration, at about 64 cm⁻¹, which may need a finer k-mesh than this calculation has."]}}], "meta-GGAs": [{"method": "r²SCAN", "program": "dft", "structure_from": "r²SCAN", "calculation": "the dielectric response", "qualified_as": {"refractive index": "of the electrons alone, at long wavelengths", "birefringence": "of the electrons alone, at long wavelengths; in size"}, "caution": "Some of these results are doubtful; see the notes after them.", "values": {"electronic permittivity": 4.95, "refractive index": 2.23, "birefringence": 0.0465}, "details": {"electronic permittivity": "a mean over directions, with 4.99 along a, 5.04 across it in the plane of a and b, and 4.84 normal to that of the calculated P2_1/c cell", "refractive index": "a mean over directions, with 2.23 along a, 2.25 across it in the plane of a and b, and 2.2 normal to that of the calculated P2_1/c cell"}, "vCPU_hours": 23, "longest_run": "r²SCAN DFPT Γ-point phonons, permittivity and Born charges with their ground state (104 atoms, 8 k-points, further k-points of its own for the field's response): 86 min on 16 vCPUs (Intel Xeon)", "notes_on_the_results": {"notes": ["The static permittivity is too unsure to count as a result. A polar vibration, at 47 cm⁻¹, is too near zero to tell whether the crystal would distort, since for such a vibration a real frequency under 60 cm⁻¹ can't be told from an imaginary one."]}}, {"method": "r²SCAN", "program": "dft", "structure_from": "r²SCAN+rVV10", "calculation": "the dielectric response", "qualified_as": {"refractive index": "of the electrons alone, at long wavelengths", "birefringence": "of the electrons alone, at long wavelengths; in size"}, "values": {"electronic permittivity": 5.08, "refractive index": 2.25, "birefringence": 0.0539}, "details": {"electronic permittivity": "a mean over directions, with 5.11 along a, 5.18 across it in the plane of a and b, and 4.94 normal to that of the calculated P2_1/c cell", "refractive index": "a mean over directions, with 2.26 along a, 2.28 across it in the plane of a and b, and 2.22 normal to that of the calculated P2_1/c cell"}, "vCPU_hours": 37, "longest_run": "r²SCAN+rVV10 finite-difference Γ-point phonons with their ground state (104 atoms, 12 k-points): 2.3 h on 16 vCPUs (AMD EPYC)", "time_is_shared_with": ["r²SCAN+rVV10"]}, {"method": "r²SCAN", "program": "dft", "structure_from": "r²SCAN+D4", "calculation": "the dielectric response", "qualified_as": {"refractive index": "of the electrons alone, at long wavelengths", "birefringence": "of the electrons alone, at long wavelengths; in size"}, "values": {"electronic permittivity": 4.96, "refractive index": 2.23, "birefringence": 0.0465}, "details": {"electronic permittivity": "a mean over directions, with 5 along a, 5.05 across it in the plane of a and b, and 4.84 normal to that of the calculated P2_1/c cell", "refractive index": "a mean over directions, with 2.24 along a, 2.25 across it in the plane of a and b, and 2.2 normal to that of the calculated P2_1/c cell"}, "vCPU_hours": 55, "longest_run": "r²SCAN+D4 finite-difference Γ-point phonons with their ground state (104 atoms, 8 k-points): 3.4 h on 16 vCPUs (Intel Xeon)", "time_is_shared_with": ["r²SCAN+D4"]}, {"method": "r²SCAN+D3", "program": "dft", "structure_from": "r²SCAN+D3", "calculation": "the dielectric response", "qualified_as": {"refractive index": "of the electrons alone, at long wavelengths", "birefringence": "of the electrons alone, at long wavelengths; in size"}, "caution": "Some of these results are doubtful; see the notes after them.", "values": {"static permittivity": 31.3, "electronic permittivity": 5.04, "refractive index": 2.25, "birefringence": 0.0517}, "details": {"static permittivity": "a mean over directions, with 35.6 along a, 32.6 across it in the plane of a and b, and 25.8 normal to that of the calculated P2_1/c cell", "electronic permittivity": "a mean over directions, with 5.07 along a, 5.14 across it in the plane of a and b, and 4.91 normal to that of the calculated P2_1/c cell", "refractive index": "a mean over directions, with 2.25 along a, 2.27 across it in the plane of a and b, and 2.22 normal to that of the calculated P2_1/c cell"}, "vCPU_hours": 17, "longest_run": "r²SCAN+D3 DFPT Γ-point phonons, permittivity and Born charges with their ground state (104 atoms, 12 k-points, further k-points of its own for the field's response): 65 min on 16 vCPUs (AMD EPYC)"}, {"method": "r²SCAN+D4", "program": "dft", "structure_from": "r²SCAN+D4", "calculation": "the dielectric response", "values": {"static permittivity": 34.3}, "details": {"static permittivity": "a mean over directions, with 39.7 along a, 35.3 across it in the plane of a and b, and 27.9 normal to that of the calculated P2_1/c cell"}, "vCPU_hours": 55, "longest_run": "r²SCAN+D4 finite-difference Γ-point phonons with their ground state (104 atoms, 8 k-points): 3.4 h on 16 vCPUs (Intel Xeon)", "time_is_shared_with": ["r²SCAN"]}, {"method": "r²SCAN+rVV10", "program": "dft", "structure_from": "r²SCAN+rVV10", "calculation": "the dielectric response", "values": {"static permittivity": 30.7}, "details": {"static permittivity": "a mean over directions, with 34.8 along a, 31.9 across it in the plane of a and b, and 25.3 normal to that of the calculated P2_1/c cell"}, "vCPU_hours": 37, "longest_run": "r²SCAN+rVV10 finite-difference Γ-point phonons with their ground state (104 atoms, 12 k-points): 2.3 h on 16 vCPUs (AMD EPYC)", "time_is_shared_with": ["r²SCAN"]}], "functionals with a Hubbard U": [{"method": "PBE+U", "program": "dft", "structure_from": "PBE+U", "calculation": "the dielectric response", "qualified_as": {"refractive index": "of the electrons alone, at long wavelengths", "birefringence": "of the electrons alone, at long wavelengths; in size"}, "caution": "Some of these results are doubtful; see the notes after them.", "values": {"electronic permittivity": 5.17, "refractive index": 2.27, "birefringence": 0.0403}, "details": {"electronic permittivity": "a mean over directions, with 5.21 along a, 5.24 across it in the plane of a and b, and 5.06 normal to that of the calculated P2_1/c cell", "refractive index": "a mean over directions, with 2.28 along a, 2.29 across it in the plane of a and b, and 2.25 normal to that of the calculated P2_1/c cell"}, "vCPU_hours": 152, "longest_run": "PBE+U DFPT Γ-point phonons, permittivity and Born charges with their ground state (104 atoms, 12 k-points): 4.7 h on 32 vCPUs (AMD EPYC)", "notes_on_the_results": {"notes": ["The static permittivity is too unsure to count as a result. A polar vibration, at 32 cm⁻¹, is too near zero to tell whether the crystal would distort, since for such a vibration a real frequency under 60 cm⁻¹ can't be told from an imaginary one."]}}], "hybrid functionals": [{"method": "B3LYP", "program": "dft", "structure_from": "B3LYP", "calculation": "the dielectric response", "qualified_as": {"refractive index": "of the electrons alone, at long wavelengths", "birefringence": "of the electrons alone, at long wavelengths; in size"}, "caution": "Some of these results are doubtful; see the notes after them.", "values": {"electronic permittivity": 4.39, "refractive index": 2.09, "birefringence": 0.0258}, "details": {"electronic permittivity": "a mean over directions, with 4.39 along a, 4.44 across it in the plane of a and b, and 4.33 normal to that of the calculated P2_1/c cell", "refractive index": "a mean over directions, with 2.09 along a, 2.11 across it in the plane of a and b, and 2.08 normal to that of the calculated P2_1/c cell"}, "vCPU_hours": 726, "longest_run": "B3LYP DFPT Γ-point phonons with their ground state, unfinished (104 atoms, 2 k-points): 20 h on 32 vCPUs (AMD EPYC)"}, {"method": "HSE06", "program": "dft", "structure_from": "HSE06", "calculation": "the dielectric response", "qualified_as": {"refractive index": "of the electrons alone, at long wavelengths", "birefringence": "of the electrons alone, at long wavelengths; in size"}, "notes": ["The force constants come from a coarser k-mesh than usual, and are corrected by the change that r²SCAN shows between the two."], "caution": "Some of these results are doubtful; see the notes after them.", "values": {"static permittivity": 37.7, "electronic permittivity": 4.48, "refractive index": 2.12, "birefringence": 0.0322}, "details": {"static permittivity": "a mean over directions, with 40.4 along a, 40.6 across it in the plane of a and b, and 32.1 normal to that of the calculated P2_1/c cell", "electronic permittivity": "a mean over directions, with 4.49 along a, 4.54 across it in the plane of a and b, and 4.41 normal to that of the calculated P2_1/c cell", "refractive index": "a mean over directions, with 2.12 along a, 2.13 across it in the plane of a and b, and 2.1 normal to that of the calculated P2_1/c cell"}, "vCPU_hours": 130, "longest_run": "HSE06 DFPT permittivity and Born charges with their ground state (104 atoms, 2 k-points): 2.2 h on 32 vCPUs (AMD EPYC)"}, {"method": "HSE06+D3", "program": "dft", "structure_from": "HSE06+D3", "calculation": "the dielectric response", "qualified_as": {"refractive index": "of the electrons alone, at long wavelengths", "birefringence": "of the electrons alone, at long wavelengths; in size"}, "notes": ["The force constants come from a coarser k-mesh than usual, and are corrected by the change that r²SCAN shows between the two."], "caution": "Some of these results are doubtful; see the notes after them.", "values": {"static permittivity": 31.5, "electronic permittivity": 4.71, "refractive index": 2.17, "birefringence": 0.0439}, "details": {"static permittivity": "a mean over directions, with 35.9 along a, 32.5 across it in the plane of a and b, and 26 normal to that of the calculated P2_1/c cell", "electronic permittivity": "a mean over directions, with 4.73 along a, 4.79 across it in the plane of a and b, and 4.6 normal to that of the calculated P2_1/c cell", "refractive index": "a mean over directions, with 2.18 along a, 2.19 across it in the plane of a and b, and 2.14 normal to that of the calculated P2_1/c cell"}, "vCPU_hours": 254, "longest_run": "HSE06+D3 DFPT Γ-point phonons with their ground state (104 atoms, 4 k-points): 4.3 h on 32 vCPUs (AMD EPYC)"}, {"method": "HSEsol", "program": "dft", "structure_from": "HSEsol", "calculation": "the dielectric response", "qualified_as": {"refractive index": "of the electrons alone, at long wavelengths", "birefringence": "of the electrons alone, at long wavelengths; in size"}, "caution": "Some of these results are doubtful; see the notes after them.", "values": {"electronic permittivity": 4.72, "refractive index": 2.17, "birefringence": 0.0419}, "details": {"electronic permittivity": "a mean over directions, with 4.74 along a, 4.79 across it in the plane of a and b, and 4.61 normal to that of the calculated P2_1/c cell", "refractive index": "a mean over directions, with 2.18 along a, 2.19 across it in the plane of a and b, and 2.15 normal to that of the calculated P2_1/c cell"}, "vCPU_hours": 530, "longest_run": "HSEsol DFPT Γ-point phonons with their ground state, unfinished (104 atoms, 4 k-points): 15 h on 32 vCPUs (AMD EPYC)"}, {"method": "PBE0", "program": "dft", "structure_from": "PBE0", "calculation": "the dielectric response", "qualified_as": {"refractive index": "of the electrons alone, at long wavelengths", "birefringence": "of the electrons alone, at long wavelengths; in size"}, "caution": "Some of these results are doubtful; see the notes after them.", "values": {"electronic permittivity": 4.47, "refractive index": 2.11, "birefringence": 0.0319}, "details": {"electronic permittivity": "a mean over directions, with 4.48 along a, 4.53 across it in the plane of a and b, and 4.4 normal to that of the calculated P2_1/c cell", "refractive index": "a mean over directions, with 2.12 along a, 2.13 across it in the plane of a and b, and 2.1 normal to that of the calculated P2_1/c cell"}, "vCPU_hours": 518, "longest_run": "PBE0 DFPT Γ-point phonons with their ground state, unfinished (104 atoms, 2 k-points): 15 h on 32 vCPUs (AMD EPYC)"}, {"method": "r²SCAN0", "program": "dft", "structure_from": "r²SCAN0", "calculation": "the dielectric response", "qualified_as": {"refractive index": "of the electrons alone, at long wavelengths", "birefringence": "of the electrons alone, at long wavelengths; in size"}, "caution": "Some of these results are doubtful; see the notes after them.", "values": {"electronic permittivity": 4.4, "refractive index": 2.1, "birefringence": 0.035}, "details": {"electronic permittivity": "a mean over directions, with 4.41 along a, 4.47 across it in the plane of a and b, and 4.32 normal to that of the calculated P2_1/c cell", "refractive index": "a mean over directions, with 2.1 along a, 2.11 across it in the plane of a and b, and 2.08 normal to that of the calculated P2_1/c cell"}, "vCPU_hours": 739, "longest_run": "r²SCAN0 DFPT Γ-point phonons with their ground state, unfinished (104 atoms, 2 k-points): 20 h on 32 vCPUs (Intel Xeon)"}, {"method": "r²SCANh", "program": "dft", "structure_from": "r²SCANh", "calculation": "the dielectric response", "qualified_as": {"refractive index": "of the electrons alone, at long wavelengths", "birefringence": "of the electrons alone, at long wavelengths; in size"}, "caution": "Some of these results are doubtful; see the notes after them.", "values": {"electronic permittivity": 4.68, "refractive index": 2.16, "birefringence": 0.0404}, "details": {"electronic permittivity": "a mean over directions, with 4.71 along a, 4.76 across it in the plane of a and b, and 4.59 normal to that of the calculated P2_1/c cell", "refractive index": "a mean over directions, with 2.17 along a, 2.18 across it in the plane of a and b, and 2.14 normal to that of the calculated P2_1/c cell"}, "vCPU_hours": 513, "longest_run": "r²SCANh DFPT Γ-point phonons with their ground state, unfinished (104 atoms, 2 k-points): 15 h on 32 vCPUs (AMD EPYC)"}]}, "notes_on_the_results": {"notes_on_several_methods": [{"methods": ["PBE+D3", "revPBE+D3", "r²SCAN+D3", "HSE06+D3"], "note": "D3's coefficients change steeply with this crystal's size, which may have given it a false cell, energy, modulus or magnetic order."}, {"methods": ["B3LYP", "HSE06", "HSE06+D3", "HSEsol", "PBE0", "r²SCAN0", "r²SCANh"], "note": "The field's k-mesh was a little too coarse. So the response is corrected by two thirds of the change that r²SCAN shows from that mesh to a converged one, since HSE06's electronic permittivity changed by about that share in our tests."}]}}